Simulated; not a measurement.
{"material": "amorphous Si₆₀Ca₃₀Al₁₀ oxide", "family": "silicate glasses and oxynitrides", "design": {"base": "Si", "second": "Al", "second_percent": 10, "third": "Ca", "third_percent": 30, "fourth": null, "fourth_percent": 0, "nitrogen": 0}, "nominal_atomic_percent": {"Al": 3.77, "Ca": 11.32, "O": 62.26, "Si": 22.64}, "method": "One cell of this glass, which learned potentials quenched from the melt and DFT then relaxed. One cell's values scatter about the glass's. Springs kept the hot anions from pairing. So fast a quench leaves more disorder than a real glass has, and the composition may really crystallise or unmix. VASP then calculated the cells in r²SCAN+rVV10 at one k-point, without spin. A cell counts as relaxed if no force is over 0.15 eV/Å. A learned potential proposes how the ions follow a strain or a field, and directions in which it slides are pinned. That can leave one cell's modulus a fifth too high. The moduli are Voigt's averages, an upper bound. Neighbours are counted within 1.32 times the cation's usual distance to its three nearest anions, and their means are over the cations. The mean bond length averages each kind of bond's median. The formation energy is from the elements' crystals and molecules, whose runs had their own cutoff and k-meshes, with no correction. The electrons' responses are plain r²SCAN's. The spectrum is of independent electrons on a finer mesh, with the empty bands raised by HSE06's shift. Tauc's line is fitted where α is 30,000 to 200,000 per cm, and no gap is given where it ends well below the cells' lowest transitions. The index is at 633 nm, from ε∞ in a finite field, with that spectrum's dispersion.", "check_against_measurements": {"summary": "Against measurements on dense films and bulk glasses of oxides and oxynitrides, this method's mean error, and its root-mean-square error in a change, were: density 1% low and 5% (45 cases); Young's modulus 18% low and 21% (29 cases); index 1% high and 3% (34 cases); dielectric constant κ 3% low and 37% (76 cases); Tauc gap 13% low and 23% (31 cases, and 1 with no value). Over amorphous materials of all sorts, they were 1% high and 2% for 50 bond lengths, and 1% high and 13% for 53 coordination numbers. No formation energy or thermal conductivity was compared.", "properties": {"density": {"bar": "met", "least_change_taken_as_resolved": "12%"}, "Young's modulus": {"bar": "missed, with an error in a change of 21% (23% among films), against a bar of 11% and 64% for predicting no change", "least_change_taken_as_resolved": "26%"}, "refractive index": {"bar": "missed, with an error in a change of 4.1% among films, against a bar of 3.5% and 19% for predicting no change", "least_change_taken_as_resolved": "7%"}, "dielectric constant κ": {"bar": "missed, with an error in a change of 37% (45% among films), against a bar of 15% and 90% for predicting no change", "least_change_taken_as_resolved": "57%"}, "Tauc gap": {"bar": "missed, with an error in a change of 23%, against a bar of 9% and 39% for predicting no change", "least_change_taken_as_resolved": "26%"}, "mean bond length": {"bar": "missed, with an error in a change of 2.7% among films, against a bar of 2% and 22% for predicting no change", "least_change_taken_as_resolved": "4%"}, "mean coordination number": {"bar": "missed, with an error in a change of 13% (15% among films), against a bar of 10% and 69% for predicting no change", "least_change_taken_as_resolved": "17%"}}}, "atoms_in_the_cell": {"Al": 4, "Ca": 11, "O": 63, "Si": 23}, "density_g_per_cm3": 2.503, "youngs_modulus_gpa": 64.425, "mean_coordination": 4.553, "mean_bond_length_angstrom": 1.922, "formation_energy_ev_per_atom": -3.147, "static_dielectric_constant": 6.882, "refractive_index": 1.549, "tauc_gap_ev": 6.635, "bulk_modulus_gpa": 40.203, "shear_modulus_gpa": 26.127, "electronic_dielectric_constant": 2.368, "hse06_gap_between_levels_at_gamma_ev": 5.857, "failures": [], "structure_from_the_learned_potential": {"cubic_cell_side_angstrom": 11.385, "positions_angstrom": {"Al": [[1.753, 10.444, 9.844], [5.647, 2.103, 8.171], [6.686, 5.327, 11.199], [2.457, 2.408, 8.416]], "Ca": [[7.1, 11.201, 3.58], [3.76, 0.497, 2.104], [3.765, 9.365, 4.65], [3.739, 1.815, 5.627], [8.181, 8.522, 0.669], [8.112, 9.146, 6.288], [8.539, 2.767, 6.323], [11.155, 4.57, 8.049], [4.175, 7.902, 10.449], [7.412, 10.943, 9.754], [3.236, 5.731, 4.943]], "O": [[7.292, 2.544, 8.442], [10.246, 6.117, 1.983], [1.777, 5.546, 6.732], [8.177, 2.073, 4.223], [0.838, 6.486, 9.017], [3.369, 6.917, 8.421], [5.854, 10.281, 5.323], [0.074, 10.833, 4.2], [2.705, 0.84, 9.205], [7.968, 6.155, 3.336], [10.677, 8.559, 8.739], [6.479, 3.626, 2.859], [5.573, 8.214, 8.316], [0.902, 1.958, 4.44], [3.598, 10.1, 9.938], [10.351, 1.109, 1.108], [8.845, 10.773, 4.95], [0.923, 11.245, 11.134], [8.387, 10.754, 0.476], [2.722, 0.058, 4.259], [5.157, 1.41, 3.538], [7.752, 8.82, 3.088], [1.157, 2.416, 0.424], [7.104, 10.617, 7.6], [0.98, 10.525, 8.255], [1.321, 8.183, 7.096], [5.562, 5.915, 7.014], [7.965, 6.065, 0.776], [3.602, 7.923, 1.331], [8.93, 3.921, 2.268], [0.222, 4.833, 0.02], [10.778, 3.459, 6.19], [10.659, 0.916, 6.227], [10.681, 7.264, 11.06], [1.646, 2.151, 6.878], [7.834, 7.083, 7.656], [5.391, 0.775, 9.413], [4.082, 2.81, 7.93], [4.262, 3.711, 4.488], [5.548, 7.474, 3.061], [5.912, 8.59, 0.529], [2.489, 7.584, 3.718], [7.015, 7.334, 5.304], [8.569, 1.546, 10.52], [5.133, 5.301, 0.604], [10.573, 9.655, 6.406], [1.245, 6.914, 1.348], [6.398, 6.43, 9.885], [7.811, 8.721, 9.765], [1.406, 3.456, 9.381], [3.164, 5.486, 2.361], [7.825, 1.575, 1.742], [1.361, 0.6, 2.18], [3.991, 7.684, 6.04], [4.127, 3.097, 1.873], [1.474, 8.69, 10.262], [5.857, 1.326, 6.558], [7.875, 4.823, 6.137], [4.33, 10.866, 7.43], [4.772, 9.973, 2.558], [9.518, 3.667, 9.12], [2.805, 4.393, 11.36], [7.268, 3.786, 10.74]], "Si": [[7.095, 7.484, 3.653], [5.051, 3.001, 3.287], [0.534, 0.973, 0.795], [5.853, 11.074, 6.711], [8.735, 5.51, 2.085], [4.059, 11.331, 8.993], [1.369, 3.767, 10.971], [0.222, 7.798, 9.836], [8.813, 0.896, 0.631], [0.301, 2.192, 5.962], [4.641, 7.219, 7.391], [5.07, 8.545, 1.876], [7.899, 2.807, 2.859], [3.86, 4.562, 1.186], [7.005, 7.609, 8.989], [7.114, 6.122, 6.478], [2.575, 7.03, 2.25], [1.244, 0.493, 3.811], [11.302, 6.224, 0.788], [8.221, 3.002, 9.723], [0.233, 9.294, 7.6], [1.863, 6.77, 7.719], [10.343, 10.943, 5.382]]}}, "structure_relaxed_by_dft": {"cubic_cell_side_angstrom": 11.348, "positions_angstrom": {"Al": [[1.751, 10.43, 9.79], [5.66, 2.119, 8.154], [6.633, 5.309, 11.176], [2.443, 2.422, 8.375]], "Ca": [[7.054, 11.118, 3.521], [3.767, 0.474, 2.102], [3.75, 9.348, 4.684], [3.76, 1.819, 5.621], [8.195, 8.47, 0.675], [8.095, 9.086, 6.209], [8.474, 2.687, 6.289], [11.042, 4.596, 8.021], [4.179, 7.877, 10.428], [7.448, 10.899, 9.701], [3.201, 5.724, 4.903]], "O": [[7.312, 2.548, 8.421], [10.197, 6.12, 1.997], [1.772, 5.502, 6.715], [8.152, 2.046, 4.205], [0.82, 6.466, 8.993], [3.366, 6.877, 8.412], [5.852, 10.238, 5.298], [0.075, 10.797, 4.134], [2.708, 0.851, 9.17], [7.922, 6.07, 3.343], [10.632, 8.541, 8.683], [6.463, 3.618, 2.837], [5.573, 8.19, 8.284], [0.858, 1.966, 4.404], [3.596, 10.069, 9.896], [10.315, 1.099, 1.147], [8.807, 10.722, 4.886], [0.9, 11.222, 11.072], [8.367, 10.697, 0.483], [2.717, 0.078, 4.251], [5.133, 1.417, 3.53], [7.717, 8.737, 3.088], [1.115, 2.435, 0.393], [7.135, 10.568, 7.554], [0.991, 10.501, 8.189], [1.33, 8.14, 7.06], [5.567, 5.86, 7.038], [7.93, 6.023, 0.778], [3.588, 7.926, 1.334], [8.926, 3.875, 2.244], [0.21, 4.859, 0.023], [10.706, 3.426, 6.205], [10.623, 0.885, 6.192], [10.607, 7.277, 11.021], [1.649, 2.132, 6.834], [7.838, 7.047, 7.642], [5.408, 0.771, 9.372], [4.082, 2.798, 7.904], [4.255, 3.722, 4.482], [5.507, 7.4, 3.066], [5.917, 8.536, 0.543], [2.461, 7.617, 3.72], [6.985, 7.261, 5.302], [8.557, 1.542, 10.498], [5.086, 5.341, 0.619], [10.552, 9.6, 6.338], [1.206, 6.967, 1.348], [6.376, 6.407, 9.856], [7.809, 8.69, 9.753], [1.377, 3.474, 9.319], [3.099, 5.5, 2.355], [7.771, 1.55, 1.729], [1.387, 0.628, 2.152], [3.991, 7.626, 6.022], [4.091, 3.119, 1.87], [1.46, 8.681, 10.216], [5.893, 1.336, 6.541], [7.888, 4.771, 6.152], [4.344, 10.842, 7.39], [4.804, 9.935, 2.587], [9.491, 3.741, 9.233], [2.783, 4.401, 11.299], [7.16, 3.74, 10.735]], "Si": [[7.053, 7.401, 3.653], [5.027, 3.009, 3.268], [0.531, 0.985, 0.781], [5.875, 11.043, 6.68], [8.706, 5.465, 2.081], [4.064, 11.301, 8.957], [1.339, 3.786, 10.91], [0.205, 7.789, 9.797], [8.787, 0.879, 0.641], [0.286, 2.177, 5.942], [4.642, 7.17, 7.38], [5.069, 8.503, 1.89], [7.873, 2.781, 2.841], [3.813, 4.582, 1.183], [7.002, 7.583, 8.968], [7.111, 6.065, 6.484], [2.536, 7.059, 2.248], [1.242, 0.51, 3.778], [11.241, 6.245, 0.791], [8.187, 3.01, 9.741], [0.241, 9.261, 7.546], [1.862, 6.73, 7.703], [10.308, 10.889, 5.32]]}}, "run_times": ["melt and quench on the learned potential PET-MAD-S 1.6 (with VASP's single points, to correct its pressure), 6 runs (98 to 103 atoms): 6,612 to 8,080 s each on 4 vCPUs (AMD EPYC).", "r²SCAN+rVV10 relaxation in VASP, 6 runs (98 to 103 atoms): 280 to 2,750 s each on 16 vCPUs (AMD EPYC).", "r²SCAN response to a field in VASP, 4 runs (98 to 103 atoms): 1,029 to 2,357 s each on 16 vCPUs (AMD EPYC).", "r²SCAN+rVV10 force constants in VASP, 4 runs (98 to 103 atoms): 466 to 1,284 s each on 16 vCPUs (AMD EPYC, Intel Xeon).", "r²SCAN+rVV10 elastic constants in VASP, 5 runs (98 to 103 atoms): 757 to 1,462 s each on 16 vCPUs (AMD EPYC).", "HSE06 levels in VASP, 4 runs (98 to 103 atoms): 198 to 278 s each on 16 vCPUs (AMD EPYC).", "r²SCAN optical spectrum in VASP, 4 runs (98 to 103 atoms): 398 to 759 s each on 16 vCPUs (AMD EPYC, Intel Xeon).", "r²SCAN response to a field in VASP (again, by damped steps, as the Born charges had missed their sum rule) (103 atoms): 2,583 s on 16 vCPUs (AMD EPYC)."]}